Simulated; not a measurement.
{"material": "amorphous Ta₀.₉Sr₀.₁O₁.₇₁N₀.₄₃ on InP", "family": "amorphous insulators on silicon, germanium and other cubic channels", "design": {"channel": "InP", "host": "Ta", "guest": "Sr", "share": 0.1, "nitrogen": 0.2}, "what": "one cell of amorphous Ta₀.₉Sr₀.₁O₁.₇₁N₀.₄₃", "formula": "Sr3Ta27N13O51", "method": "Quenched from the melt with the learned potential PET-MAD, which also gave the vibrations, and relaxed with its cell in r²SCAN (our DFT code). The gap with vibrations is from one snapshot, so its difference from the gap at rest is noisy. A gap is at Γ. It passes over one filled level for every 20 anions, and up to as many empty ones that are spread over fewer than ten atoms. The optical permittivity is from r²SCAN in VASP.", "check_against_measurements": {"summary": "This method failed its check, against internal photoemission from one group on 12 channels and photoemission from seven groups on silicon. Between channels, a change in the insulator's conduction edge over the channel's valence edge was 0.68 eV off (root mean square), where 0.5 was allowed and predicting no change gives 0.70. A change of insulator was 0.69 eV off for electrons, against 0.64, and 0.87 for holes, against 0.92. Without silica, both were about twice as far off as predicting no change. Against internal photoemission, the conduction edges of insulators other than silica lay 0.5 eV too low on silicon, on average, and 0.5 eV too high on germanium. Barriers for holes were 0.7 eV too high on average, and Al₂O₃'s and HfO₂'s on silicon 0.9 to 2.3 eV too high. Nine of the alloy channels weren't compared, SiGe among them. The channel's gap, which the barrier for electrons subtracts, is unchecked, as are the density, the permittivity and the bonds.", "properties": {}}, "caveats": ["By our own rule, a cell is partly crystallised if its cations' strongest Bragg peak is over half a perfect crystal's. Glassy ones have 0.15 to 0.4 of it, and some lie between.", "The hybrid's gaps of these glasses can miss those of real films by about 2 eV either way. Silica's is 9.9 eV against a measured 8.9 (Afanas'ev and Stesmans, 2000)."], "quench_ps": 13.8, "partly_crystallised": false, "density_g_cm3": 7.607, "optical_permittivity_zz": 4.925, "gap_ev": {"r2scan": 3.1, "hse06": 3.919, "dielectric_dependent_pbe0": 4.302, "dielectric_dependent_pbe0_with_vibrations": 3.913}, "cations": {"Sr": {"anions_around": 7.667, "median_bond_angstrom": 2.638}, "Ta": {"anions_around": 5.556, "median_bond_angstrom": 1.971}}, "largest_force_left_ev_angstrom": 0.047, "structure_from_learned_potential": {"lattice_angstrom": [[11.051, 0.0, 0.0], [0.0, 11.051, 0.0], [0.0, 0.0, 11.051]], "sites_fractional": [["Ta", 0.428, 0.6631, 0.3285], ["O", 0.5169, 0.9449, 0.0055], ["Ta", 0.9904, 0.6773, 0.8855], ["Ta", 0.621, 0.0196, 0.6809], ["O", 0.9549, 0.2846, 0.2872], ["Ta", 0.4184, 0.252, 0.6949], ["Ta", 0.507, 0.7403, 0.811], ["O", 0.9615, 0.4098, 0.0777], ["O", 0.8017, 0.492, 0.4566], ["O", 0.0793, 0.1771, 0.0814], ["O", 0.342, 0.5595, 0.9711], ["O", 0.3655, 0.7994, 0.8961], ["O", 0.1469, 0.5499, 0.1517], ["Ta", 0.1007, 0.9135, 0.4141], ["O", 0.6821, 0.824, 0.4116], ["Ta", 0.3976, 0.5575, 0.6196], ["O", 0.614, 0.8536, 0.7441], ["Sr", 0.62, 0.3272, 0.4492], ["O", 0.418, 0.4557, 0.2146], ["N", 0.3661, 0.1381, 0.8283], ["O", 0.0213, 0.4952, 0.3513], ["O", 0.4652, 0.9804, 0.61], ["N", 0.901, 0.2641, 0.8385], ["Ta", 0.9081, 0.8087, 0.1805], ["Ta", 0.2537, 0.4453, 0.8501], ["O", 0.9622, 0.9627, 0.1111], ["O", 0.5553, 0.6813, 0.2008], ["Ta", 0.6702, 0.2466, 0.1533], ["N", 0.7423, 0.8811, 0.1669], ["N", 0.8636, 0.0266, 0.3397], ["O", 0.198, 0.796, 0.4832], ["Ta", 0.1926, 0.1665, 0.9536], ["N", 0.6289, 0.0918, 0.8414], ["N", 0.4089, 0.737, 0.651], ["Ta", 0.0186, 0.2708, 0.7142], ["O", 0.4186, 0.8029, 0.4107], ["N", 0.8327, 0.2407, 0.4962], ["N", 0.822, 0.173, 0.1013], ["O", 0.1997, 0.3119, 0.2661], ["Ta", 0.2308, 0.6565, 0.0538], ["O", 0.053, 0.8191, 0.2795], ["O", 0.9736, 0.4119, 0.6291], ["Ta", 0.6812, 0.9738, 0.3253], ["O", 0.7954, 0.7079, 0.5887], ["O", 0.272, 0.31, 0.0371], ["Sr", 0.8601, 0.0405, 0.9084], ["O", 0.0205, 0.7023, 0.7138], ["O", 0.0977, 0.2817, 0.4826], ["Ta", 0.9507, 0.1167, 0.1993], ["O", 0.565, 0.1917, 0.6368], ["O", 0.6405, 0.1469, 0.2908], ["O", 0.8394, 0.6905, 0.2965], ["Ta", 0.0646, 0.4091, 0.2182], ["N", 0.977, 0.9084, 0.5346], ["O", 0.5943, 0.7226, 0.967], ["O", 0.2848, 0.0229, 0.0104], ["O", 0.5238, 0.5785, 0.7706], ["Ta", 0.8999, 0.8163, 0.6633], ["O", 0.3216, 0.7113, 0.1867], ["Ta", 0.8585, 0.3893, 0.9461], ["N", 0.1606, 0.293, 0.8187], ["N", 0.1329, 0.7816, 0.9627], ["O", 0.1168, 0.554, 0.9156], ["N", 0.2542, 0.5176, 0.699], ["Ta", 0.224, 0.1862, 0.42], ["O", 0.4759, 0.4043, 0.6011], ["N", 0.5024, 0.2243, 0.0816], ["Ta", 0.4918, 0.1015, 0.9444], ["O", 0.3491, 0.5687, 0.4499], ["O", 0.3783, 0.2088, 0.3315], ["Ta", 0.3692, 0.3031, 0.1834], ["O", 0.8036, 0.981, 0.6789], ["Ta", 0.8619, 0.0717, 0.5177], ["Ta", 0.3376, 0.8704, 0.5718], ["O", 0.6701, 0.3867, 0.2362], ["O", 0.8894, 0.8246, 0.8414], ["Ta", 0.2257, 0.9079, 0.8852], ["O", 0.3061, 0.2226, 0.5725], ["O", 0.2359, 0.9006, 0.7151], ["O", 0.8743, 0.5433, 0.8719], ["O", 0.7006, 0.3669, 0.9927], ["O", 0.9937, 0.1229, 0.6383], ["Ta", 0.7382, 0.6579, 0.4292], ["O", 0.922, 0.7041, 0.0524], ["O", 0.6868, 0.038, 0.5029], ["O", 0.4087, 0.3696, 0.829], ["Ta", 0.5869, 0.83, 0.1146], ["Ta", 0.934, 0.3747, 0.4622], ["Sr", 0.5513, 0.5162, 0.0351], ["O", 0.1012, 0.0407, 0.8714], ["O", 0.5792, 0.5981, 0.4183], ["O", 0.1057, 0.0795, 0.325], ["O", 0.5314, 0.9334, 0.2433], ["O", 0.2427, 0.0177, 0.4787]]}, "structure_after_r2scan": {"lattice_angstrom": [[11.445, -0.009, 0.068], [-0.009, 10.963, -0.23], [0.068, -0.23, 10.699]], "sites_fractional": [["Ta", 0.434, 0.647, 0.3177], ["O", 0.5085, 0.9422, 0.0163], ["Ta", 0.9949, 0.6786, 0.8806], ["Ta", 0.6192, 0.0175, 0.6787], ["O", 0.9597, 0.2891, 0.2997], ["Ta", 0.416, 0.2488, 0.6967], ["Ta", 0.5002, 0.7441, 0.8024], ["O", 0.9614, 0.4157, 0.0849], ["O", 0.8008, 0.4931, 0.4601], ["O", 0.0769, 0.1892, 0.0871], ["O", 0.3299, 0.5609, 0.9637], ["O", 0.3643, 0.8025, 0.8955], ["O", 0.15, 0.5465, 0.1565], ["Ta", 0.104, 0.9092, 0.4128], ["O", 0.6843, 0.8309, 0.4247], ["Ta", 0.3959, 0.5495, 0.6124], ["O", 0.6094, 0.8521, 0.7364], ["Sr", 0.6391, 0.3136, 0.4678], ["O", 0.4193, 0.4651, 0.2136], ["N", 0.3679, 0.136, 0.8298], ["O", 0.0312, 0.4986, 0.3637], ["O", 0.4693, 0.9767, 0.601], ["N", 0.9053, 0.2731, 0.8326], ["Ta", 0.9031, 0.8171, 0.1823], ["Ta", 0.2424, 0.4452, 0.8412], ["O", 0.9571, 0.9676, 0.1051], ["O", 0.5606, 0.6749, 0.1949], ["Ta", 0.6715, 0.2549, 0.1487], ["N", 0.7386, 0.8829, 0.1638], ["N", 0.8611, 0.0293, 0.3389], ["O", 0.1992, 0.7922, 0.4764], ["Ta", 0.1886, 0.1691, 0.9539], ["N", 0.6223, 0.0864, 0.8498], ["N", 0.405, 0.7329, 0.6448], ["Ta", 0.0195, 0.2696, 0.6997], ["O", 0.4167, 0.7934, 0.4047], ["N", 0.8577, 0.2451, 0.5261], ["N", 0.8246, 0.1821, 0.1057], ["O", 0.2015, 0.3152, 0.2763], ["Ta", 0.2253, 0.6573, 0.0573], ["O", 0.0514, 0.8198, 0.2694], ["O", 0.985, 0.4318, 0.6379], ["Ta", 0.6794, 0.9777, 0.3269], ["O", 0.7912, 0.7038, 0.5949], ["O", 0.272, 0.3093, 0.0419], ["Sr", 0.8651, 0.0489, 0.9021], ["O", 0.0182, 0.6974, 0.7036], ["O", 0.1012, 0.2781, 0.5047], ["Ta", 0.9473, 0.1215, 0.2032], ["O", 0.5637, 0.1917, 0.6484], ["O", 0.6419, 0.1461, 0.2834], ["O", 0.836, 0.6947, 0.2968], ["Ta", 0.0689, 0.4066, 0.2222], ["N", 0.9742, 0.9013, 0.5274], ["O", 0.5896, 0.7188, 0.958], ["O", 0.2836, 0.0298, 0.0135], ["O", 0.5164, 0.5773, 0.7623], ["Ta", 0.9009, 0.8128, 0.6606], ["O", 0.3283, 0.7092, 0.1826], ["Ta", 0.8602, 0.396, 0.9506], ["N", 0.1566, 0.287, 0.813], ["N", 0.1343, 0.7797, 0.9602], ["O", 0.1125, 0.5506, 0.9124], ["N", 0.2519, 0.511, 0.6865], ["Ta", 0.2208, 0.185, 0.4214], ["O", 0.473, 0.3954, 0.5921], ["N", 0.5022, 0.2335, 0.0825], ["Ta", 0.4853, 0.0975, 0.9509], ["O", 0.3523, 0.5577, 0.4406], ["O", 0.3727, 0.2071, 0.3289], ["Ta", 0.3694, 0.3077, 0.1871], ["O", 0.7981, 0.9756, 0.676], ["Ta", 0.8665, 0.0707, 0.5249], ["Ta", 0.3408, 0.8683, 0.5599], ["O", 0.6736, 0.3856, 0.2524], ["O", 0.897, 0.8281, 0.8426], ["Ta", 0.2271, 0.9065, 0.8856], ["O", 0.3066, 0.2144, 0.5737], ["O", 0.2419, 0.8997, 0.7107], ["O", 0.8785, 0.546, 0.8722], ["O", 0.7034, 0.371, 0.9948], ["O", 0.9966, 0.105, 0.6497], ["Ta", 0.7325, 0.6629, 0.4292], ["O", 0.9234, 0.7084, 0.0518], ["O", 0.6913, 0.0593, 0.5054], ["O", 0.4001, 0.3748, 0.8299], ["Ta", 0.5875, 0.8249, 0.1122], ["Ta", 0.9352, 0.3936, 0.4741], ["Sr", 0.5342, 0.5022, 0.9919], ["O", 0.1046, 0.036, 0.875], ["O", 0.5791, 0.6001, 0.4208], ["O", 0.0995, 0.0785, 0.3307], ["O", 0.5359, 0.9265, 0.2554], ["O", 0.2455, 0.0127, 0.471]]}, "run_times": ["r²SCAN and HSE06 on the channel's crystal in our DFT code (8 atoms): 28 s on 16 vCPUs (AMD EPYC).", "melt, quench and vibrations of the glass with PET-MAD, 6 runs (94 atoms): 1,046 to 1,447 s each on 4 vCPUs (Intel Xeon).", "r²SCAN relaxation of the glass in our DFT code, 6 runs (94 atoms): 222 to 1,419 s each on 16 vCPUs (Intel Xeon).", "levels of the glass in our DFT code, once with HSE06 and twice with dielectric-dependent PBE0, 6 runs (94 atoms): 174 to 689 s each on 16 vCPUs (AMD EPYC, Intel Xeon).", "melt and quench of the insulator on the channel with PET-MAD, 10 runs (234 atoms): 717 to 6,913 s each on 16 vCPUs (AMD EPYC, Intel Xeon).", "r²SCAN relaxation of the stack in our DFT code, 10 runs (234 atoms): 227 to 833 s each on 16 vCPUs (AMD EPYC, Intel Xeon)."]}